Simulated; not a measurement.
{"formula": "MgCd2ZnSe4", "space_group": "I-4", "property": "point defect", "of": {"defect": "Li on Mg's site"}, "method": {"name": "r²SCAN+rVV10 supercell at one k-point, searched from several starting structures in PBEsol, corrected for its size, and set against HSE06's band edges", "program": "VASP 6.6.1, with our DFT code for the band edges and the permittivity, and pydefect 0.10.1 for the correction", "known_error": "Twenty-four acceptors' levels were 0.26 eV from measured ones on average, and mostly too deep; formation energies were 0.5 eV off for Schottky and Frenkel pairs, nearly all in halides, and a like calculation of neutral oxygen vacancies was 0.8 eV off."}, "notes": ["Charges from +1 to −1 were calculated, in a supercell of 48 atoms whose images lie 11.1 Å apart. There, at one mean-value k-point, away from Γ, VASP relaxed eight defect structures with PBEsol, and then, with r²SCAN+rVV10, the best at each charge that the defect held. A relaxation stops, often at its first step in the second functional, once it is predicted to gain under 4 meV more in the first or 8 meV in the second, and that gain is counted. One that runs out of steps may have up to 50 meV left. The size correction (after Kumagai and Oba) uses a static permittivity of 8.8.", "This Li has no valence electron left to give once the defect's charge is −1, so at +1 the further holes are on the host's atoms, some of which may have formed a new bond. Only the nearest neighbours are listed, so longer bonds may be left out.", "The remaining notes are on the crystal's structure and ground state.", "The gap in r²SCAN+rVV10 is typically 20 to 30% too narrow, by our tests."], "caution": "Some of these results are doubtful; see the notes after them.", "values": {"host_band_gap_eV": 2.23, "stable_charges": [1, -1], "further_charges_may_be_stable": true, "transition_levels": [{"charges": "+1/-1", "above_valence_band_eV": 0.18, "below_conduction_band_eV": 2.04}], "formation_energy_with_fermi_level_at_valence_band_top_eV": {"+1": 1.02, "-1": 1.39}, "formation_energy_with_fermi_level_in_mid_gap_eV": 0.28, "growth_for_these_energies": {"favours_the_defect": "most", "chemical_potentials_from_elements_at_0_K_eV": {"Li": -2.1, "Mg": -2.88}, "in_equilibrium_with": ["the phases into which the crystal would decompose, in its place", "solid CdSe from the Materials Project", "solid ZnSe from the Materials Project", "solid Li₂Se from the Materials Project", "solid MgSe₂ from the Materials Project"]}}, "structure": {"cell": {"a": 5.946, "c": 11.843}, "sites": [["Mg", "2a", 0, 0, 0], ["Cd", "2b", 0, 0, 0.5], ["Cd", "2c", 0, 0.5, 0.25], ["Zn", "2d", 0, 0.5, 0.75], ["Se", "8g", 0.2299, 0.2579, 0.8716]], "relaxed_in": "r²SCAN+rVV10", "starting_structure": "a calculated one from the Open Quantum Materials Database"}, "ground_state": {"method": "r²SCAN+rVV10", "program": "our DFT code", "energy_above_hull_meV_per_atom": 12, "magnetic_order": "none"}, "notes_on_the_results": {"notes": ["Aligned by the mean electrostatic potential, HSE06's valence-band top lies 0.30 eV below r²SCAN+rVV10's, and its conduction-band bottom 0.21 eV above r²SCAN+rVV10's, whose gap is 1.72 eV with the supercell's settings. Unless it is said below, a deep level stays put while those edges move, so its depth changes by that edge's shift.", "The level (+1/−1) takes more than one electron at once, but there the charge 0 lies 0.01 eV higher with its hole self-trapped (and its self-interaction taken out), so near that a negative U isn't shown.", "At a charge of −1, it has 4 Se at 2.49 Å, where Mg had 4 Se at 2.56 Å. At a charge of +1, it has 4 Se at 2.38 to 2.52 Å, where Mg had 4 Se at 2.56 Å, and lies 0.5 Å off the site, and one Se atom has moved 1.1 Å off its site.", "These energies put the crystal 12 meV per atom above its competing phases of other formulas, which is within the functional's error, so it is taken as level with them, which narrows the chemical potentials' range or fixes them.", "The following capture's numbers are only for information, and aren't settled, since one of its two states is never stable. At a charge of 0 the defect can capture an electron from the conduction-band bottom, which frees 2.06 eV. The atoms then move, by 5.9 amu^½ Å in mass-weighted distance, and give 1.03 eV to phonons, so the emission peaks at 1.03 eV. Of that relaxation, 0.13 eV is the correction for the cell's size, mostly for the ions' polarisation beyond it. The motion and its forces are only those within the cell. By the forces that set off that motion, the phonons' mean energy is 22 meV, and so the Huang–Rhys factor is 47. That makes the band 0.35 eV wide at half its height in the cold, and 0.56 eV at 300 K. The two states' parabolas cross 0.26 eV up, which is the classical barrier to capture without light. Any error in HSE06's gap passes into these energies. This capture is at the level (0/−1), 0.17 eV above the valence-band top and 2.06 eV below the conduction-band bottom. That isn't among the levels above, since the state at a charge of 0 misses being stable by 0.01 eV where it comes nearest. In that state the hole traps itself. It is shared by two Se, which close from 3.99 to 3.41 Å and hold 33% of its orbital each.", "With the Fermi level at the valence-band top, the formation energy is 1.22 eV at a charge of 0. By these runs that charge is never stable.", "With the Fermi level less than 0.83 eV below the conduction-band bottom its energy is below zero, so it would form until it had pushed the Fermi level back."]}, "run_times": {"this_property": ["Our DFT code, r²SCAN single point, 2 runs (8 atoms): 6 s (4×4×4 k-mesh) and 14 s (200 k-points) on 4 vCPUs.", "Our DFT code, r²SCAN single point with band energies, 3 runs (8 atoms): from 11 s (4×4×4 k-mesh, bands at 62 k-points) to 14 s (5×5×5 k-mesh, bands at 4 k-points) on 4 vCPUs, summing to 39 s.", "Our DFT code, HSE06 single point (8 atoms, 4×4×4 k-mesh): 39 s on 16 vCPUs (AMD EPYC).", "Our DFT code, r²SCAN DFPT Γ-point phonons, permittivity and Born charges with their ground state (8 atoms, 75 k-points, further k-points of its own for the field's response): 43 s on 16 vCPUs (AMD EPYC).", "pydefect, finite-size charge corrections, 10 runs: 2 s each on 4 vCPUs, summing to 20 s.", "Its runs, timed or not, include those on the perfect crystal, and any on an element, but not those behind its hull of competing phases."]}}